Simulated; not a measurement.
{"formula": "Y2Ga7", "space_group": "P-3m1", "property": "plasma frequency and Fermi velocity", "method": {"name": "r²SCAN", "program": "The DFT code and BoltzTraP2 26.3.1", "known_error": "In our tests on 28 metals, its plasma frequencies missed the measured ones by 13% in the median and were mostly too high, most of all in the magnets Fe and FeSn, at 1.7 and 2.6 times the measured."}, "notes": ["BoltzTraP2 interpolated the bands from 7536 irreducible k-points. The sums over the Fermi surface are at 300 K, without spin–orbit coupling. The plasma frequency is Drude's, unscreened. All electrons are taken to have one mean free path λ, which isn't calculated. Correlations that make electrons heavier are left out."], "structure": {"cell": {"a": 5.904, "c": 5.631}, "sites": [["Y", "2d", "1/3", "2/3", 0.1429], ["Ga", "1a", 0, 0, 0], ["Ga", "6i", 0.1807, 0.8193, 0.6662]], "relaxed_in": "r²SCAN", "starting_structure": "a calculated one from the Open Quantum Materials Database"}, "values": {"plasma_frequency_eV": 4.78, "rms_fermi_velocity_1e5_m_per_s": 7.53, "resistivity_times_mean_free_path_1e-16_ohm_m2": 17.7, "lowest_plasma_frequency_eV": 4.08, "highest_plasma_frequency_eV": 5.1, "resistivity_times_mean_free_path_along_best_axis_1e-16_ohm_m2": 15.3, "resistivity_times_mean_free_path_along_worst_axis_1e-16_ohm_m2": 25.6}, "ground_state": {"method": "r²SCAN", "program": "dft", "energy_above_hull_meV_per_atom": 32, "magnetic_order": "none"}, "notes_on_the_results": {"notes": ["The plasma frequency is 5.10 eV in the ab plane and 4.08 along c, with a root mean square of 4.78. On their own k-mesh, these sums have 0.29 states per eV and atom at the Fermi level.", "The resistivity times λ is 15.3 × 10⁻¹⁶ Ω m² in the ab plane and 25.6 along c, with a harmonic mean of 17.7."]}, "run_times": {"this_property": ["r²SCAN single point with band energies (9 atoms, 336 k-points, bands at 62 k-points): 18 s on 4 vCPUs (AMD EPYC).", "r²SCAN single point with band energies, 12 runs (9 atoms, 336 k-points): from 9 s (bands at 162 k-points) to 49 s (bands at 2,780 k-points) on 16 vCPUs (AMD EPYC), summing to 4.9 min.", "BoltzTraP2, band interpolation and Boltzmann transport, 5 runs (9 atoms, 4 bands): from 7 s (62 irreducible k-points) to 51 s (2,780 irreducible k-points) on 4 vCPUs (Intel Xeon), summing to 88 s.", "BoltzTraP2, band interpolation and Boltzmann transport (9 atoms, 4 bands, 7,536 irreducible k-points): 4.5 min on 32 vCPUs (AMD EPYC).", "Together these used 3.8 vCPU-hours."]}}